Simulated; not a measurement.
{"formula": "Zr3P", "space_group": "P4_2/n", "property": "surface energy and work function", "of": {"face": "(1 1 0)", "termination": "2 Zr, with ZrP at 0.44 Å beneath it as cut"}, "method": {"name": "r²SCAN on a slab", "program": "dft", "known_error": "In our r²SCAN tests, work functions were 0.2 eV too low on average and up to 0.7 (37 faces of 16 crystals), and five elements' mean surface energies within 21% of measurement; compounds' are untested."}, "notes": ["The surface stress is rough: in our test on one face of a metal, it went from 0.8 to 1.9 N/m with the mesh and the thickness.", "The cut breaks 29.1 Zr–Zr (3.03 to 3.68 Å) and 14.6 Zr–P (2.76 to 2.86 Å) bonds per nm², for the two new faces together.", "The slab is bare and stoichiometric. A learned potential (PET-OMat) chose its cut and starting positions, from which r²SCAN relaxed it. A reconstruction may have been missed, and no other thickness was tried."], "caution": "The crystal's structure or ground state is in some doubt; see the notes after the results.", "values": {"surface_energy_J_per_m2": 1.82, "work_function_eV": 3.09, "tensile_surface_stress_averaged_over_directions_N_per_m": 1.6, "outer_atoms_move_out_from_slab_middle_A": {"Zr": -0.18}}, "structure": {"origin_choice": 2, "cell": {"a": 10.842, "c": 5.372}, "sites": [["Zr", "8g", 0.0347, 0.5705, 0.2348], ["Zr", "8g", 0.1131, 0.2222, 0.029], ["Zr", "8g", 0.1425, 0.6654, 0.7118], ["P", "8g", 0.0438, 0.2086, 0.5377]], "relaxed_in": "r²SCAN", "starting_structure": "a calculated one from the Materials Project", "slab": {"atoms": 64, "thickness_A": 15.3, "surface_cell": {"a": 5.37, "b": 15.33, "gamma": 90.0}}}, "ground_state": {"method": "r²SCAN", "program": "dft", "energy_above_hull_meV_per_atom": 0, "magnetic_order": "none"}, "notes_on_the_results": {"notes": ["The remaining notes are on the crystal's structure and ground state.", "Learned potentials relaxed some other structures of this formula and put them higher, and DFT didn't calculate them, so one may still be lower."]}, "run_times": {"this_property": ["The learned potential PET-OMat, first guess at the structure, which DFT may not use (32 atoms): 11 s on 4 vCPUs (AMD EPYC).", "The learned potential PET-OMat, screening and relaxations of candidate slabs, 4 runs: from 42 s (at most 112 atoms, 1 face) to 2.6 min (at most 112 atoms, 12 faces) on 16 vCPUs, summing to 6.7 min.", "r²SCAN relaxation in a fixed cell, 3 runs (cell with vacuum): from 37 s (32 atoms, 28 k-points, 6 steps) to 90 s (64 atoms, 16 k-points, 6 steps) on 16 vCPUs (AMD EPYC), summing to 3.6 min.", "r²SCAN relaxation in a fixed cell, 2 runs (cell with vacuum, 6 steps): 5 s (32 atoms, 28 k-points) and 6 s (64 atoms, 16 k-points) on one H100 GPU.", "r²SCAN single point, 3 runs (cell with vacuum): from 29 s (32 atoms, 55 k-points) to 78 s (64 atoms, 25 k-points) on 16 vCPUs, summing to 2.7 min.", "r²SCAN single point, 5 runs: from 1.7 min (32 atoms, 325 k-points) to 4.2 min (32 atoms, 330 k-points) on 4 vCPUs (Intel Xeon), summing to 14 min.", "Together these used 4.4 vCPU-hours and 11 s of an H100.", "These runs were for 5 cuts of its faces together."]}}